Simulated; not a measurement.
{"formula": "K3Cr2UTe6", "space_group": "C2/m", "property": "magnetic ground state among collinear orders", "method": {"name": "r²SCAN+rVV10", "program": "dft", "known_error": "On compounds of Ce, Yb and the actinides in our tests, it told rightly whether a magnet has a net moment or is an antiferromagnet in 29 of 41, and gave moments to 30 of 43 that have no magnetic order. Its competing phases and elements may have used any of our builds. Put on one zero, their energies agreed within 0.13 meV per atom in nine of ten, but about one magnetic run in fifty ended in another state."}, "notes": ["The moments are spins alone, and a site's is that within a sphere whose radius is about 0.4 of its atom's shortest bond.", "A label such as Te1 counts that element's sites, in the structure's order.", "The values with spin–orbit coupling rest on a further run, with no atom moved and the spins started along c. All the others leave it out. A small change in an actinide's spin doesn't show that the coupling matters little.", "A partly filled 5f shell has several states in r²SCAN, and a calculation can end in one that is up to 0.1 eV per atom above the lowest, with another gap and another ranking of the magnetic orders. In our tests, r²SCAN's volumes for metals with moments on uranium ran from 4% too small to 7% too large.", "The moments on uranium are the spins alone, without the orbital moment, which opposes the spin and is usually as large or larger. The real moments on uranium, and their order, may be quite different, and in many such metals they vanish."], "caution": "Some of these results are doubtful; see the notes after them.", "values": {"magnetic_order": "ferromagnetic", "kind_of_order_is_decided_in_this_method": false, "net_moment_μB_per_formula_unit": 9.0, "magnetisation_T": 0.28, "site_moments_μB": {"Cr": 3.41, "U": 2.51, "Te1": -0.12, "Te2": -0.12}, "with_spin_orbit": {"sizes_of_spin_moments_μB": {"Cr": 3.43, "U": 2.34}, "net_spin_moment_μB_per_formula_unit": 8.92}, "without_it_on_the_same_k_points": {"sizes_of_spin_moments_μB": {"Cr": 3.41, "U": 2.51}, "net_spin_moment_μB_per_formula_unit": 9.0}, "list_of_orders": [{"order": "parallel spins", "energy_meV_per_magnetic_atom": 0}, {"order": "spins opposed in none of the Cr–Cr pairs at 4.23 Å, none of the Cr–U pairs at 4.24 Å and all of the Cr–Cr pairs at 8.46 Å", "energy_meV_per_magnetic_atom": 0.7}, {"order": "spins opposed in half of the Cr–Cr pairs at 4.23 Å, 1/3 of the Cr–U pairs at 4.24 Å and none of the Cr–Cr pairs at 8.46 Å", "energy_meV_per_magnetic_atom": 47}, {"order": "spins opposed in all of the Cr–Cr pairs at 4.23 Å, 1/3 of the Cr–U pairs at 4.24 Å and none of the Cr–Cr pairs at 8.46 Å", "energy_meV_per_magnetic_atom": 60}, {"order": "Cr opposed to U (spins opposed in none of the Cr–Cr pairs at 4.23 Å, all of the Cr–U pairs at 4.24 Å and none of the Cr–Cr pairs at 8.46 Å)", "energy_meV_per_magnetic_atom": 110}]}, "structure": {"cell": {"a": 7.346, "b": 12.715, "c": 8.479, "beta": 106.97}, "sites": [["K", "2a", 0, 0, 0], ["K", "4g", 0, 0.3427, 0], ["Cr", "4h", 0, 0.1673, 0.5], ["U", "2d", 0, 0.5, 0.5], ["Te", "4i", 0.2051, 0, 0.6945], ["Te", "8j", 0.2463, 0.3199, 0.6976]], "relaxed_in": "r²SCAN+rVV10", "starting_structure": "a calculated one from the Alexandria database"}, "ground_state": {"method": "r²SCAN+rVV10", "program": "dft", "energy_above_hull_meV_per_atom": 29}, "notes_on_the_results": {"notes": ["By their coarse meshes of k-points, the list's energies can be several meV off.", "The magnetic order is undecided, since the lowest states are too close to rank with confidence. One of them has opposed spins and no net moment, and the values are for another.", "This is the lowest state found from 15 collinear starts. The list's distances and energies, per Cr or U atom, are from rougher runs with fewer k-points, on the structure relaxed from parallel spins. With the full k-points, and relaxed only where that promised a gain, the best other state lies 0.6 meV per Cr or U atom higher. The gap depends on the order: in r²SCAN+rVV10 and on the same k-points, another state, with opposed spins and no net moment, has a gap of 0.23 eV. The list leaves out further states, from +56 up.", "Calculated moments can open a gap as narrow as this crystal's in one that is really a metal, as r²SCAN's do in TaSe₂, though a real gap may also be wider."]}}